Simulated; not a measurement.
{"formula": "C6H6ClO2PSn", "space_group": "P-1", "property": "relaxed structure and formation energy", "method": {"name": "r²SCAN+rVV10", "program": "dft", "known_error": "On molecular and organic crystals with hydrogen in our tests, none with a Hubbard U, it put 14 formation energies 0.1 eV per atom below their measured enthalpies, and made volumes 5% too small, on average. Its competing phases and elements may have used one too. Put on one zero, their energies agreed within 0.13 meV per atom in nine of ten, but about one magnetic run in fifty ended in another state."}, "notes": ["The values with spin–orbit coupling rest on a further run, with no atom moved. All the others leave it out.", "The hull is built from a list of measured and predicted phases of these elements, in the same method. Most of those were relaxed by a learned potential and then loosely by DFT, which in a few left the potential's cell as it was.", "The formation energy leaves out zero-point energy, which matters with so much hydrogen.", "An organic compound can lie far above the hull and still keep, since its bonds change only over high barriers.", "The groups are judged by their atoms' distances, and leave out bonds to metals.", "A label such as H1 counts that element's sites, in the structure's order.", "Our list of phases has no other structure of this formula, so none was compared.", "The gap in r²SCAN+rVV10 is typically 20 to 30% too narrow, by our tests."], "structure": {"cell": {"a": 5.451, "b": 8.597, "c": 9.201, "alpha": 102.98, "beta": 95.19, "gamma": 99.39}, "sites": [["Sn", "2i", 0.2194, 0.3175, 0.078], ["H", "2i", 0.1009, 0.6379, 0.5839], ["H", "2i", 0.0899, -0.0146, 0.3751], ["H", "2i", 0.2019, 0.237, 0.5821], ["H", "2i", 0.2085, 0.8927, 0.7873], ["H", "2i", 0.3285, 0.7182, 0.1994], ["H", "2i", 0.398, 0.5753, 0.3992], ["C", "2i", 0.2683, 0.0671, 0.3855], ["C", "2i", 0.2767, 0.7211, 0.5916], ["C", "2i", 0.3356, 0.8632, 0.7056], ["C", "2i", 0.3296, 0.208, 0.5006], ["C", "2i", 0.4361, 0.0311, 0.2823], ["C", "2i", 0.4434, 0.686, 0.4884], ["P", "2i", 0.3542, 0.851, 0.1326], ["O", "2i", 0.0989, 0.8519, 0.0512], ["O", "2i", 0.4289, 0.1552, 0.9597], ["Cl", "2i", 0.2219, 0.4619, 0.8646]], "relaxed_in": "r²SCAN+rVV10", "before_relaxation": {"source": "a measured one from the Crystallography Open Database", "space_group": "P-1", "cell": {"a": 5.477, "b": 8.811, "c": 9.522, "alpha": 104.56, "beta": 95.44, "gamma": 99.35}, "sites": [["Sn", "2i", 0.2187, 0.3154, 0.0673], ["H", "2i", 0.105, 0.67, 0.581], ["H", "2i", 0.109, 0.004, 0.377], ["H", "2i", 0.224, 0.222, 0.518], ["H", "2i", 0.26, 0.916, 0.773], ["H", "2i", 0.336, 0.726, 0.197], ["H", "2i", 0.384, 0.599, 0.408], ["C", "2i", 0.2759, 0.0702, 0.3862], ["C", "2i", 0.2803, 0.7167, 0.5928], ["C", "2i", 0.338, 0.8578, 0.7064], ["C", "2i", 0.3398, 0.209, 0.4997], ["C", "2i", 0.4389, 0.0355, 0.2814], ["C", "2i", 0.444, 0.6846, 0.4909], ["P", "2i", 0.3575, 0.8544, 0.1372], ["O", "2i", 0.1048, 0.8513, 0.0543], ["O", "2i", 0.428, 0.1563, 0.9516], ["Cl", "2i", 0.217, 0.455, 0.8656]]}}, "values": {"formation_energy_eV_per_atom": -0.491, "energy_above_hull_meV_per_atom": 126, "cohesive_energy_eV_per_atom": 4.86, "band_gap_eV": 3.85, "gap_is_direct": false, "least_direct_gap_eV": 3.94, "density_g_per_cm3": 2.39, "volume_Å3_per_atom": 12.08, "magnetic_order": "none", "formation_energy_with_spin_orbit_eV_per_atom": -0.489, "band_gap_with_spin_orbit_eV": 3.85, "least_direct_gap_with_spin_orbit_eV": 3.94, "covalent_groups_of_non_metals_per_formula_unit": {"C6H6O2P": 1}, "dimensions_of_bonding": 1, "is_polar": false, "nearest_neighbours_Å": {"H–C": 1.08, "C–C": 1.39, "H–P": 1.41, "P–O": 1.52, "Sn–O": 2.12, "Sn–Cl": 2.55}, "neighbours": {"Sn": "2 O at 2.12 and 2.14 Å (84° apart) and 3 Cl (1 at 2.55, 1 at 3.24 and 1 at 3.31 Å) [SnO₂Cl trigonal pyramid]", "H1, H2, H3, H4 and H6": "1 C at 1.08 to 1.09 Å", "H5": "1 P at 1.41 Å", "C1, C2, C3, C4 and C6": "1 H at 1.08 to 1.09 Å and 2 C at 1.39 to 1.40 Å (C–C–C 120°)", "C5": "2 C at 1.40 Å (120° apart) and 1 P at 1.79 Å", "P": "1 H at 1.41 Å, 2 O at 1.52 Å (O–P–O 117°) and 1 C at 1.79 Å", "O1 and O2": "1 P at 1.52 Å and 1 Sn at 2.12 to 2.14 Å (P–O–Sn 139 to 142°)", "Cl": "3 Sn (1 at 2.55, 1 at 3.24 and 1 at 3.31 Å)"}, "shortest_distances_of_other_pairs_Å": {"Sn–P": 3.43, "Sn–C": 3.69}, "lowest_mixture_of_other_formulas": [{"formula": "C4H12PCl", "space_group": "P6_3mc", "share_of_atoms": 0.353, "formation_energy_eV_per_atom": -0.318, "structure_is_by_analogy": true}, {"formula": "Sn2H3CPO3Cl2", "space_group": "P-1", "share_of_atoms": 0.235, "formation_energy_eV_per_atom": -1.233}, {"formula": "C", "share_of_atoms": 0.235}, {"formula": "SnH3CPO3", "space_group": "P2_1/c", "share_of_atoms": 0.176, "formation_energy_eV_per_atom": -1.217}], "energy_above_that_mixture_meV_per_atom": 126}, "measured": ["The calculation began from the structure of COD 4000250 (Chemistry of Materials, 2003, doi:10.1021/cm020650x)."], "notes_on_the_results": {"notes": ["DFT reaches this structure both by itself and after a learned potential has taken the relaxation's first steps. No distortion of lower symmetry was looked for, except any that an order of spins or orbitals brings, so the crystal may be unstable against one.", "Its volume ends 5% smaller than in the measured structure from which it began. The calculation leaves out thermal and zero-point expansion.", "Through its 2 O and 3 Cl, Sn shares edges with 2 Sn, and corners with 2 Sn (Sn–Cl–Sn 113°) and 2 P. Through its 1 C and 2 O, P shares corners with 2 Sn.", "The strongest bonds, judged by their lengths, form chains, and the shortest contact between those is H–H at 2.41 Å. Between atoms other than H it is O–O at 3.12 Å.", "The formation energy is relative to grey Sn, H₂ molecules, graphite, black P (measured enthalpies usually start from red P or else from white P, which lies higher), O₂ molecules and Cl₂ molecules.", "No moments survive from a start with parallel spins.", "The band gap is indirect, from the zone-boundary point k = (0, 0.5, −0.5) to a point near k = (0.41, −0.59, 0.08). The least direct gap lies at a point near k = (0.38, −0.64, 0.16). Here k is in the reciprocal axes of the conventional cell."]}, "run_times": {"relaxation_and_ground_state": ["The learned potential PET-MAD, first guess at the structure, which DFT may not use (34 atoms): 25 s on 4 vCPUs (AMD EPYC).", "r²SCAN+rVV10 single point, 3 runs (34 atoms): from 6 s (16 k-points) to 11 s (24 k-points, spin-polarised) on 16 vCPUs (AMD EPYC), summing to 27 s.", "r²SCAN+rVV10 relaxation, 4 runs (34 atoms): from 11 s (30 k-points, 2 steps) to 27 s (24 k-points, 12 steps) on 16 vCPUs (AMD EPYC), summing to 84 s.", "r²SCAN+rVV10 single point with band energies, 3 runs (34 atoms, 30 k-points): from 12 s (bands at 15 k-points) to 19 s (bands at 45 k-points) on 16 vCPUs (AMD EPYC), summing to 49 s.", "r²SCAN+rVV10+SOC single point with band energies (34 atoms, 16 k-points, bands at 15 k-points): 18 s on 16 vCPUs (AMD EPYC).", "Together these used 49 vCPU-minutes."]}}